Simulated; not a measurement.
{"formula": "Tm4O4(BO3)Cl", "space_group": "P2_1/c", "property": "refractive index and optical absorption", "method": {"name": "r²SCAN by independent particles, moved to HSE06's gap, without excitons, local fields, phonons or spin–orbit coupling", "program": "our DFT code", "known_error": "We have no test with 4f electrons held in the core, and in our tests on 54 other crystals with direct gaps over 1.2 eV, it missed the refractive index measured below the gap by 3% on average."}, "notes": ["The 4f electrons of Tm are held in the core, so every transition from or to them is missing, and the real crystal can absorb light below these onsets.", "The onsets share the error of HSE06's gap. In our tests on 19 crystals other than halides to which it gave over 6 eV, HSE06 missed the measured gap, mostly an edge of absorption, by 0.65 eV on average, and was usually too narrow.", "The remaining notes are on the crystal's structure and ground state.", "Tm is calculated as trivalent, with its 4f electrons held in the core, so their moment and levels are left out. Its PAW file is pslibrary's, regenerated with an added f projector that was set by agreement with VASP.", "Tm's empty 4f level may really lie below the conduction band, and narrow the gap.", "The gap in r²SCAN is usually too narrow, unless a real 4f level lies inside it."], "values": {"refractive_index_at_long_wavelengths": 1.86, "electronic_permittivity": 3.47, "refractive_index_at_589_nm": 1.89, "refractive_index_at_589_nm_by_polarisation": {"at 8° from a": 1.85, "along b": 1.9, "nearly perpendicular to the ab plane": 1.9}, "birefringence_at_long_wavelengths": 0.047, "birefringence_at_589_nm": 0.05, "abbe_number": 55, "onset_of_direct_absorption_at_1_per_μm_eV": 6.63, "onset_above_band_gap_eV": 0.09, "onset_of_direct_absorption_at_10_per_μm_eV": 7.16, "direct_absorption_at_589_nm_per_μm": 0, "efficiency_of_an_ideal_solar_cell_0.5_μm_thick_by_direct_absorption_percent": 0.0}, "structure": {"cell": {"a": 8.403, "b": 7.875, "c": 11.953, "beta": 118.92}, "sites": [["Tm", "4e", 0.0677, 0.1403, 0.4184], ["Tm", "4e", 0.0722, 0.6169, 0.4067], ["Tm", "4e", 0.295, 0.1239, 0.7768], ["Tm", "4e", 0.3178, 0.6147, 0.7778], ["B", "4e", 0.3701, 0.1317, 0.0859], ["O", "4e", 0.04, 0.1226, 0.5971], ["O", "4e", 0.0765, 0.6205, 0.5928], ["O", "4e", 0.1809, 0.1176, 0.2825], ["O", "4e", 0.1874, 0.6374, 0.2716], ["O", "4e", 0.2705, 0.1091, 0.9559], ["O", "4e", 0.3869, 0.2072, 0.6334], ["O", "4e", 0.4415, 0.5022, 0.6674], ["Cl", "4e", 0.3802, 0.6552, 0.0293]], "relaxed_in": "r²SCAN", "starting_structure": "a calculated one from the Materials Project"}, "ground_state": {"method": "r²SCAN", "program": "our DFT code", "energy_above_hull_meV_per_atom": 2, "magnetic_order_without_4f_moments": "none"}, "notes_on_the_results": {"notes": ["Every transition is moved up by 0.96 eV, which makes the least direct gap 6.53 eV, as in HSE06. That is also its band gap.", "The transition across r²SCAN's least direct gap, at Γ, is weak: its Kane energy 2|p|²/m is 0.93 eV, as a mean over polarisations. That is summed over the 3 transitions within about 0.03 eV of the lowest. The first transition at that point whose mean Kane energy is 1 eV or more lies 0.39 eV higher.", "Some polarisation reaches 1 per μm at 6.59 eV, and at 6.99 eV all of them do, a spread of 0.40 eV. The first polarisation lies nearly perpendicular to the ab plane and the last at 15° from a, 69° apart.", "Up to 14 eV, the mean ε₂, smoothed by 0.1 eV, has a peak of 5.8 at 9.9 eV."]}, "run_times": {"this_property": ["Our DFT code, HSE06 single point with band energies (52 atoms, 12 k-points, bands at 7 k-points): 11 min on 32 vCPUs (AMD EPYC).", "Our DFT code, r²SCAN single point with independent-particle optics (52 atoms, 24 k-points, 432 bands, k·p interpolation between the k-points): 2.7 min on 16 vCPUs (AMD EPYC).", "Our DFT code, r²SCAN single point with independent-particle optics (52 atoms, 24 k-points, 1 k-point for the optics, 184 empty bands): 41 s on 16 vCPUs (AMD EPYC).", "Together these used 6.8 vCPU-hours."]}}